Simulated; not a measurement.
{"formula": "Cu6TaNbSe8", "space_group": "F-43m", "property": "phonon spectrum", "method": {"name": "harmonic phonons by finite displacements in r²SCAN", "program": "The DFT code for the forces and phonopy 4.13 for the interpolation, with our own scripts for the force constants and sums", "known_error": "In our tests of r²SCAN on insulators without moments, the highest optical frequency at Γ, without any longitudinal shift, was typically 1.3% from the measured one (91 crystals) and the entropy at 298 K 1.2% (62), with nine in ten within about 6 and 4%, but one soft polar mode was 30% too low."}, "notes": ["The force constants are from frozen waves at 3 distinct wavevectors, on a superlattice that is at least 16 Å across.", "The LO–TO splitting is from Born charges and ε∞ found by perturbation theory with r²SCAN.", "The optical frequencies at Γ are without the shift of the longitudinal modes.", "The sums over the modes are given whether or not the crystal survives to each temperature, and leave out anharmonicity and thermal expansion.", "An instability between the calculated wavevectors could be missed, as could a weak one to a uniform strain.", "The Debye temperature is that of a Debye spectrum with the same mean frequency, and can lie far from the usual one, which rests on the sound waves.", "The dispersion's lines are in the reciprocal axes of the conventional cell, and run from Γ up to the wave that doubles the primitive cell. A point with * is interpolated, which is least sure for the lowest branches, and can make a real mode imaginary. At ζ = 0 the longitudinal modes have their shift for that direction.", "The values leave out spin–orbit coupling.", "The remaining notes are on the crystal's structure and ground state.", "r²SCAN puts Cu's and Ag's filled d levels too high, so such a compound's gap is typically 0.6 to 1.1 eV too narrow, and can close."], "structure": {"cell": {"a": 11.33}, "sites": [["Cu", "24f", 0.2503, 0, 0], ["Ta", "4a", 0, 0, 0], ["Nb", "4b", 0.5, 0.5, 0.5], ["Se", "16e", 0.1245, 0.1245, 0.1245], ["Se", "16e", 0.6247, 0.6247, 0.6247]], "relaxed_in": "r²SCAN", "starting_structure": "a calculated one from the Materials Project"}, "values": {"has_imaginary_modes": false, "highest_frequency_cm-1": 321, "optical_frequencies_at_gamma_cm-1": [43, 43, 43, 76, 76, 76, 85, 85, 85, 108, 108, 124, 124, 124, 140, 140, 140, 144, 144, 144, 161, 170, 170, 170, 170, 170, 173, 173, 173, 176, 176, 176, 185, 185, 185, 185, 185, 244, 253, 281, 281, 281, 319, 319, 319], "highest_longitudinal_frequency_at_gamma_cm-1": 321, "frequencies_at_zone_boundary_cm-1": {"X": [38, 38, 39, 59, 67, 67, 69, 69, 75, 81, 81, 81, 111, 124, 124, 127, 128, 133, 135, 135, 137, 141, 141, 146, 164, 172, 172, 172, 173, 173, 174, 175, 176, 176, 176, 183, 183, 183, 184, 187, 245, 250, 279, 279, 281, 317, 317, 318], "L": [45, 45, 47, 47, 63, 64, 67, 72, 74, 74, 77, 77, 124, 124, 125, 126, 126, 127, 127, 138, 141, 141, 147, 151, 170, 170, 170, 170, 173, 173, 174, 174, 174, 174, 180, 182, 185, 185, 185, 185, 245, 250, 279, 279, 283, 317, 317, 321]}, "dispersion_cm-1": {"(ζ, 0, 0)": {"ζ = 0": [0, 0, 0, 43, 43, 43, 76, 76, 76, 85, 85, 85, 108, 108, 124, 124, 124, 140, 140, 140, 144, 144, 144, 161, 170, 170, 170, 170, 170, 173, 173, 173, 176, 176, 176, 185, 185, 185, 185, 185, 244, 253, 281, 281, 283, 319, 319, 321], "ζ = 1/2*": [26, 26, 41, 50, 55, 55, 72, 72, 72, 79, 85, 85, 109, 119, 124, 124, 126, 135, 137, 137, 143, 143, 143, 154, 166, 171, 171, 172, 173, 173, 173, 174, 175, 176, 176, 184, 184, 184, 185, 186, 244, 251, 280, 280, 282, 318, 318, 320], "ζ = 1": [38, 38, 39, 59, 67, 67, 69, 69, 75, 81, 81, 81, 111, 124, 124, 127, 128, 133, 135, 135, 137, 141, 141, 146, 164, 172, 172, 172, 173, 173, 174, 175, 176, 176, 176, 183, 183, 183, 184, 187, 245, 250, 279, 279, 281, 317, 317, 318]}, "(ζ, ζ, 0)": {"ζ = 0": [0, 0, 0, 43, 43, 43, 76, 76, 76, 85, 85, 85, 108, 108, 124, 124, 124, 140, 140, 140, 144, 144, 144, 161, 170, 170, 170, 170, 170, 173, 173, 173, 176, 176, 176, 185, 185, 185, 185, 185, 244, 253, 281, 281, 283, 319, 319, 321], "ζ = 1/2*": [37, 43, 51, 52, 57, 60, 69, 71, 73, 76, 77, 84, 117, 123, 124, 125, 126, 127, 135, 138, 142, 142, 143, 151, 168, 169, 170, 172, 173, 173, 174, 174, 174, 175, 178, 183, 184, 184, 186, 186, 245, 250, 279, 280, 282, 317, 318, 320], "ζ = 1": [38, 38, 39, 59, 67, 67, 69, 69, 75, 81, 81, 81, 111, 124, 124, 127, 128, 133, 135, 135, 137, 141, 141, 146, 164, 172, 172, 172, 173, 173, 174, 175, 176, 176, 176, 183, 183, 183, 184, 187, 245, 250, 279, 279, 281, 317, 317, 318]}, "(ζ, ζ, ζ)": {"ζ = 0": [0, 0, 0, 43, 43, 43, 76, 76, 76, 85, 85, 85, 108, 108, 124, 124, 124, 140, 140, 140, 144, 144, 144, 161, 170, 170, 170, 170, 170, 173, 173, 173, 176, 176, 176, 185, 185, 185, 185, 185, 244, 253, 281, 281, 283, 319, 319, 321], "ζ = 1/4*": [27, 27, 41, 48, 48, 50, 73, 75, 75, 81, 81, 83, 114, 114, 125, 125, 125, 136, 136, 139, 143, 143, 145, 156, 168, 168, 171, 172, 172, 172, 172, 175, 176, 176, 177, 184, 185, 185, 185, 185, 244, 251, 280, 280, 283, 318, 318, 321], "ζ = 1/2": [45, 45, 47, 47, 63, 64, 67, 72, 74, 74, 77, 77, 124, 124, 125, 126, 126, 127, 127, 138, 141, 141, 147, 151, 170, 170, 170, 170, 173, 173, 174, 174, 174, 174, 180, 182, 185, 185, 185, 185, 245, 250, 279, 279, 283, 317, 317, 321]}}, "density_of_states": {"bin_width_cm-1": 20, "percent_of_modes": [0, 2, 8, 12, 3, 2, 15, 8, 23, 10, 0, 0, 4, 4, 3, 6, 1]}, "mean_frequency_cm-1": 155, "mean_frequency_by_element_cm-1": {"Cu": 132, "Ta": 160, "Nb": 231, "Se": 163}, "debye_temperature_of_the_mean_frequency_K": 298, "widest_gap_cm-1": 57, "branch_groups": [{"branches": 12, "range_cm-1": [0, 85], "kinetic_energy_percent": {"Se": 45, "Cu": 44}}, {"branches": 28, "range_cm-1": [108, 187], "kinetic_energy_percent": {"Se": 49, "Cu": 44}}, {"branches": 2, "range_cm-1": [244, 253], "kinetic_energy_percent": {"Se": 94}}, {"branches": 3, "range_cm-1": [279, 283], "kinetic_energy_percent": {"Se": 59, "Ta": 35}}, {"branches": 3, "range_cm-1": [316, 321], "kinetic_energy_percent": {"Nb": 57, "Se": 39}}], "zero_point_energy_meV_per_atom": 28.9, "vibrational_free_energy_meV_per_atom": {"50 K": 28, "100 K": 23, "200 K": 2, "298 K": -30, "600 K": -173, "1000 K": -422}, "vibrational_entropy_J_per_K_mol_atoms": {"50 K": 4.7, "100 K": 13.4, "200 K": 27.0, "298 K": 36.2, "600 K": 53.1, "1000 K": 65.8}, "isochoric_heat_capacity_J_per_K_mol_atoms": {"50 K": 8.3, "100 K": 16.6, "200 K": 22.1, "298 K": 23.6, "600 K": 24.6, "1000 K": 24.8}, "isochoric_specific_heat_at_298_K_J_per_g_K": 0.293, "mean_on_site_force_constant_N_per_m": {"Cu": 75, "Ta": 365, "Nb": 351, "Se": 148}, "rms_displacement_along_one_axis_at_298_K_Å": {"Cu": 0.12, "Ta": 0.081, "Nb": 0.081, "Se": 0.101}, "rms_displacement_along_one_axis_at_0_K_Å": {"Cu": 0.05, "Ta": 0.03, "Nb": 0.034, "Se": 0.042}}, "ground_state": {"method": "r²SCAN", "program": "dft", "energy_above_hull_meV_per_atom": 0, "magnetic_order": "none"}, "notes_on_the_results": {"notes": ["The zone's boundary is listed only where a wave doubles the cell. The softest mode there has 47% of its kinetic energy on Se, 31% on Cu and 15% on Ta, and moves the atoms mostly across the wavevector. Cu moves furthest."]}, "run_times": {"this_property": ["r²SCAN single point (16 atoms, 4×4×4 k-mesh): 21 s on 4 vCPUs (AMD EPYC).", "r²SCAN single point, 27 runs: from 19 s (16 atoms, 4×4×4 k-mesh) to 56 s (32 atoms, 32 k-points) on 16 vCPUs (AMD EPYC), summing to 17 min.", "r²SCAN DFPT permittivity and Born charges with their ground state (16 atoms, 4×4×4 k-mesh, further k-points of its own for the field's response): 22 s on 16 vCPUs (AMD EPYC).", "phonopy, phonon spectrum and thermal properties from given force constants (16 atoms): 3 s on 4 vCPUs (AMD EPYC).", "phonopy, phonon density of states from given force constants (16 atoms): 3 s on 4 vCPUs (AMD EPYC).", "phonopy, phonon dispersion from given force constants (16 atoms): 3 s on 4 vCPUs (AMD EPYC).", "Together these used 4.7 vCPU-hours."]}}